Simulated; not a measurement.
{"formula": "Nd4InSbS9", "space_group": "P4_32_12", "property": "the band gap in LAK, TASK, mTASK or HLE17, semilocal stand-ins for a hybrid", "method": {"name": "a meta-GGA made for gaps, starting from the crystal as relaxed in r²SCAN", "program": "VASP 6.6.1", "settings": {"functional": "HLE17"}, "run_in": "HLE17", "in_general": "Each meta-GGA is self-consistent on the ground state's structure and magnetic order, without spin–orbit coupling. Against measured gaps, our mean signed errors for s–p semiconductors and for insulators over 4.5 eV were: TASK +0.1 and −0.5 eV, mTASK +0.4 and +0.5, LAK −0.2 and −2.4, HLE17 −0.3 and −1.7, and r²SCAN −0.6 and −2.5. All were low for oxides with empty d shells, and TASK averaged −0.7 in oxides and fluorides. VASP gives the levels, and our own scripts find the band edges. Any check in GPAW calls Libxc through a wrapper of our own for LAK and HLE17, and makes some of its PAW files afresh.", "caveats": ["HLE17's authors scaled its exchange and correlation empirically, partly to match semiconductors' measured band gaps, and this crystal may have been among those used.", "Our PAW files hold the 4f electrons of Nd in the core, as those of a trivalent ion, so its 4f moments and levels are left out unless a method treats that shell by name."]}, "values": {"band_gap_in_HLE17_in_eV": 2.68, "excess_of_the_least_direct_gap_over_the_band_gap_in_HLE17_in_eV": 0.02}, "structure": {"cell": {"a": 10.209, "c": 28.038}, "sites": [["Nd", "8b", -0.0006, 0.2346, 0.3007], ["Nd", "8b", 0.0099, 0.3482, 0.4476], ["Nd", "8b", 0.057, 0.7262, 0.5934], ["Nd", "8b", 0.0599, 0.2748, 0.5892], ["In", "8b", 0.0118, 0.7951, 0.4537], ["Sb", "8b", 0.0093, 0.1368, 0.8065], ["S", "4a", 0.1949, 0.1949, 0], ["S", "4a", 0.8189, 0.8189, 0], ["S", "8b", -0.0017, 0.4968, 0.7821], ["S", "8b", 0.0048, 0.6013, 0.4016], ["S", "8b", 0.0042, 0.9854, 0.398], ["S", "8b", 0.0133, 0.1729, 0.7119], ["S", "8b", 0.0213, 0.812, 0.7], ["S", "8b", 0.1755, 0.7015, 0.8737], ["S", "8b", 0.1881, 0.2984, 0.3721], ["S", "8b", 0.1974, 0.7987, 0.9928]], "relaxed_in": "r²SCAN", "starting_structure": "a measured one from the Crystallography Open Database"}, "notes_on_the_results": {"notes": ["Band gap in HLE17, by VASP, on the structure that r²SCAN gave: 2.68 eV, indirect, from Z to Γ. At their nearest, the two edges' k-points lie 0.11 Å⁻¹ apart. The least direct gap is 2.70 eV, at a point near k = (0, 0, 0.17). Here k is in the reciprocal axes of the conventional cell.", "Band gap in r²SCAN itself, by our DFT code in the ground state: 2.59 eV, direct, at Γ."]}, "run_times": {"this_calculation": ["VASP, HLE17 ground state and band-edge search (120 atoms, 9 k-points): 19 h on 60 vCPUs (AMD EPYC)."]}}